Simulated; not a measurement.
{"formula": "C6H4N2O4", "space_group": "P2_1/c", "property": "band gap under pressure", "method": {"name": "r²SCAN+rVV10, from cells of slightly less and more volume with the shape and atoms relaxed, at 0 K", "program": "dft", "known_error": "In our tests of r²SCAN on nine mostly stiff crystals without moments, the gap's dE/d ln V was on average 1.0 eV from the measured one and its dE/dP 7 meV per GPa, though a soft crystal's error per GPa can be many times that."}, "notes": ["Its molecules, chains or layers are only weakly bound to one another, so the modulus, and any slope per GPa, is rough.", "The remaining notes are on the crystal's structure and ground state.", "In a crystal of molecules, the gap in r²SCAN+rVV10 was typically 35 to 45% narrower than by G₀W₀ in our tests."], "structure": {"cell": {"a": 5.616, "b": 5.323, "c": 11.836, "beta": 115.97}, "sites": [["C", "4e", 0.0237, 0.1928, 0.4314], ["C", "4e", 0.2256, 0.589, 0.1038], ["C", "4e", 0.2499, 0.109, 0.5337], ["H", "4e", 0.3951, 0.6599, 0.1845], ["H", "4e", 0.4388, 0.1989, 0.5583], ["O", "4e", 0.1539, 0.5037, 0.7225], ["O", "4e", 0.2727, 0.0317, 0.8766], ["N", "4e", 0.0496, 0.0994, 0.8564]], "relaxed_in": "r²SCAN+rVV10", "starting_structure": "a measured one from the Crystallography Open Database"}, "values": {"gap_slope_with_pressure_meV_per_GPa": -171, "gap_slope_with_log_volume_eV": 2.65, "least_direct_gap_slope_with_log_volume_eV": 2.54, "hydrostatic_bulk_modulus_GPa": 15.4}, "ground_state": {"method": "r²SCAN+rVV10", "program": "dft", "energy_above_hull_meV_per_atom": 597, "band_gap_eV": 2.68, "magnetic_order": "none"}, "notes_on_the_results": {"notes": ["With 2% less and more volume (steps of 0.02 in ln V), and the shape and atoms relaxed, the pressure changes by +0.33 and −0.28 GPa, which is a bulk modulus of 15.4 GPa. Each 1% of volume changes a by 0.15%, b by 0.22% and c by 0.62%, and the angles too.", "The r²SCAN+rVV10 gap changes by −54 meV when squeezed and by +51 meV when stretched, so dE/d ln V is 2.65 eV and dE/dP is −171.4 meV per GPa.", "The least direct gap changes by −52 meV when squeezed and by +50 meV when stretched, so its dE/d ln V is 2.54 eV and its dE/dP is −164.6 meV per GPa."]}, "run_times": {"this_property": ["r²SCAN+rVV10 relaxation in a fixed cell, 7 runs (32 atoms, 147 k-points): from 9 s (1 step) to 27 s (7 steps) on 16 vCPUs, summing to 1.9 min.", "r²SCAN+rVV10 single point with band energies, 3 runs (32 atoms, 36 k-points): from 6 s (bands at 29 k-points) to 11 s (bands at 45 k-points) on 16 vCPUs (Intel Xeon), summing to 28 s.", "Together these used 37 vCPU-minutes."]}}